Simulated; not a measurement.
{"formula": "Sr2CoInO5", "space_group": "Cmc2_1", "property": "phonon spectrum", "method": {"name": "harmonic phonons by finite displacements in r²SCAN+U", "program": "The DFT code for the forces and phonopy 4.13 for the interpolation, with our own scripts for the force constants and sums", "known_error": "In our tests of r²SCAN on magnetic insulators, mostly with a U, the highest optical frequency at Γ, without any longitudinal shift, was typically 1% from the measured one and at worst 35% (17 crystals), and the entropy, which lacks the spins' part, up to 22% too low (4)."}, "notes": ["The force constants are from frozen waves at 8 distinct wavevectors, on a superlattice that is at least 6 Å across.", "Its magnetic state has less symmetry than its space group, as has any distortion that comes with it, which can split modes, and where it makes two kinds of one named point, the softer is listed.", "The LO–TO splitting is from Born charges and ε∞ found by perturbation theory with PBEsol+U, on the crystal as relaxed in PBEsol+U, with a U of 3.32 eV on Co, so the longitudinal modes and the highest frequency are less sure than the rest.", "The optical frequencies at Γ are without the shift of the longitudinal modes.", "On a superlattice under 10 Å across the displacements may be off by 5% or more, since it has few of the long waves on which they rest.", "The sums over the modes are given whether or not the crystal survives to each temperature, and leave out anharmonicity, thermal expansion and the spins' part.", "An instability between the calculated wavevectors could be missed, as could a weak one to a uniform strain.", "The Debye temperature is that of a Debye spectrum with the same mean frequency, and can lie far from the usual one, which rests on the sound waves.", "The dispersion's lines are in the reciprocal axes of the conventional cell, and run from Γ up to the wave that doubles the primitive cell. A point with * is interpolated, which is least sure for the lowest branches, and can make a real mode imaginary. At ζ = 0 the longitudinal modes have their shift for that direction. On a superlattice under 10 Å across, a low mode with * can be off by half or more, as one was in our test of HfVGe. The moments make some equivalent directions unlike. Each line is only one of those, and its indices don't say which.", "Wavevectors q are in the reciprocal axes of the conventional cell. After ≡ comes the shortest equivalent one.", "The remaining notes are on the crystal's structure and ground state.", "In our tests on oxides, the gap in r²SCAN with a U missed measured ones by 0.5 eV on average, and was about as often too wide as too narrow.", "r²SCAN+U can choose the wrong magnetic order, or give one to a crystal that really has none."], "structure": {"cell": {"a": 3.363, "b": 13.757, "c": 10.562}, "sites": [["Sr", "4a", 0, 0.1057, 0], ["Sr", "4a", 0, 0.1447, 0.3711], ["Co", "4a", 0, 0.4731, 0.2341], ["In", "4a", 0, 0.2089, 0.6618], ["O", "4a", 0, 0.0463, 0.6494], ["O", "4a", 0, 0.2841, 0.0259], ["O", "4a", 0, 0.3237, 0.2928], ["O", "4a", 0, 0.3672, 0.6822], ["O", "4a", 0, 0.492, 0.8958]], "relaxed_in": "r²SCAN+U (U = 2.3 eV on Co)", "starting_structure": "a calculated one from the Alexandria database"}, "values": {"has_imaginary_modes": false, "highest_frequency_cm-1": 707, "optical_frequencies_at_gamma_cm-1": [60, 71, 79, 88, 94, 108, 111, 116, 117, 118, 137, 139, 140, 159, 161, 163, 172, 192, 195, 218, 239, 247, 258, 266, 270, 280, 280, 280, 289, 297, 306, 322, 329, 339, 340, 345, 368, 402, 412, 413, 415, 417, 424, 436, 469, 476, 498, 506, 509, 672, 706], "highest_longitudinal_frequency_at_gamma_cm-1": 707, "frequencies_at_zone_boundary_cm-1": {"q = (0, 0, 1/2)": [41, 41, 48, 48, 69, 69, 92, 92, 94, 94, 117, 117, 133, 133, 140, 140, 158, 158, 183, 183, 195, 195, 231, 231, 252, 252, 267, 267, 282, 282, 290, 290, 298, 298, 332, 332, 343, 343, 385, 385, 402, 402, 414, 414, 423, 423, 472, 472, 497, 497, 507, 507, 704, 704], "q = (1, 0, 0) ≡ (0, 1, 0)": [47, 50, 71, 74, 82, 84, 87, 89, 107, 108, 111, 117, 128, 135, 139, 140, 149, 155, 178, 184, 198, 206, 211, 212, 246, 258, 266, 270, 275, 283, 291, 297, 314, 317, 337, 345, 346, 349, 361, 374, 382, 411, 416, 436, 437, 445, 480, 488, 497, 498, 499, 511, 673, 701], "q = (1, 0, 1/2) ≡ (0, 1, 1/2)": [62, 62, 74, 74, 78, 78, 85, 85, 98, 98, 108, 108, 137, 137, 147, 147, 160, 160, 172, 172, 201, 201, 212, 212, 251, 251, 267, 267, 283, 283, 291, 291, 320, 320, 342, 342, 344, 344, 365, 365, 404, 404, 414, 414, 446, 446, 481, 481, 496, 496, 506, 506, 691, 691], "q = (1/2, 1/2, 0)": [85, 86, 105, 107, 116, 118, 130, 130, 137, 137, 142, 148, 153, 158, 174, 180, 190, 194, 205, 210, 220, 224, 235, 248, 280, 281, 291, 293, 312, 313, 314, 314, 319, 321, 349, 351, 360, 362, 384, 388, 404, 409, 410, 413, 434, 440, 444, 445, 497, 498, 578, 592, 653, 663], "q = (1/2, 1/2, 1/2)": [86, 86, 109, 109, 119, 119, 127, 127, 133, 133, 147, 147, 155, 155, 174, 174, 194, 194, 210, 210, 218, 218, 243, 243, 278, 278, 291, 291, 312, 312, 317, 317, 321, 321, 352, 352, 359, 359, 385, 385, 403, 403, 410, 410, 441, 441, 446, 446, 496, 496, 584, 584, 658, 658]}, "dispersion_cm-1": {"(ζ, 0, 0)": {"ζ = 0": [0, 0, 0, 60, 71, 79, 88, 96, 108, 111, 116, 118, 118, 137, 139, 145, 159, 161, 163, 172, 192, 195, 218, 239, 258, 262, 270, 280, 280, 280, 289, 293, 306, 313, 322, 329, 339, 345, 368, 402, 402, 412, 413, 417, 424, 436, 469, 476, 498, 506, 509, 540, 672, 706], "ζ = 1/2*": [85, 86, 103, 105, 117, 122, 127, 128, 137, 138, 146, 149, 153, 158, 173, 179, 190, 193, 206, 211, 217, 226, 239, 242, 278, 282, 290, 293, 310, 313, 317, 318, 327, 328, 333, 342, 363, 369, 380, 389, 404, 407, 412, 415, 435, 441, 442, 446, 497, 498, 578, 592, 653, 663], "ζ = 1": [47, 50, 71, 74, 82, 84, 87, 89, 107, 108, 111, 117, 128, 135, 139, 140, 149, 155, 178, 184, 198, 206, 211, 212, 246, 258, 266, 270, 275, 283, 291, 297, 314, 317, 337, 345, 346, 349, 361, 374, 382, 411, 416, 436, 437, 445, 480, 488, 497, 498, 499, 511, 673, 701]}, "(0, ζ, 0)": {"ζ = 0": [0, 0, 0, 60, 71, 79, 88, 94, 108, 111, 116, 117, 118, 139, 140, 148, 159, 161, 165, 186, 192, 195, 218, 239, 247, 258, 266, 270, 280, 280, 289, 297, 303, 322, 329, 335, 340, 345, 368, 402, 412, 413, 415, 417, 424, 436, 469, 475, 486, 499, 506, 509, 672, 707], "ζ = 1/2*": [34, 41, 55, 70, 74, 78, 87, 92, 94, 110, 111, 114, 137, 137, 140, 149, 151, 157, 170, 182, 196, 199, 214, 231, 246, 258, 266, 270, 281, 282, 286, 297, 309, 319, 334, 338, 340, 345, 372, 381, 398, 412, 416, 426, 437, 438, 474, 483, 491, 499, 504, 508, 673, 704], "ζ = 1": [47, 50, 71, 74, 82, 84, 87, 89, 107, 108, 111, 117, 128, 135, 139, 140, 149, 155, 178, 184, 198, 206, 211, 212, 246, 258, 266, 270, 275, 283, 291, 297, 314, 317, 337, 345, 346, 349, 361, 374, 382, 411, 416, 436, 437, 445, 480, 488, 497, 498, 499, 511, 673, 701]}, "(0, 0, ζ)": {"ζ = 0": [0, 0, 0, 60, 71, 81, 88, 94, 108, 111, 116, 117, 118, 137, 139, 140, 161, 163, 172, 174, 192, 210, 218, 239, 247, 258, 266, 270, 280, 280, 280, 294, 297, 306, 327, 339, 340, 345, 368, 391, 402, 412, 415, 416, 417, 424, 464, 476, 488, 498, 506, 509, 697, 706], "ζ = 1/4*": [22, 25, 34, 55, 70, 79, 89, 94, 94, 113, 116, 117, 118, 139, 140, 142, 151, 169, 172, 183, 190, 205, 223, 237, 248, 256, 266, 268, 281, 281, 284, 294, 295, 303, 328, 336, 341, 345, 374, 391, 401, 409, 412, 415, 419, 425, 467, 475, 491, 498, 506, 508, 699, 706], "ζ = 1/2": [41, 41, 48, 48, 69, 69, 92, 92, 94, 94, 117, 117, 133, 133, 140, 140, 158, 158, 183, 183, 195, 195, 231, 231, 252, 252, 267, 267, 282, 282, 290, 290, 298, 298, 332, 332, 343, 343, 385, 385, 402, 402, 414, 414, 423, 423, 472, 472, 497, 497, 507, 507, 704, 704]}}, "density_of_states": {"bin_width_cm-1": 40, "percent_of_modes": [0, 5, 10, 12, 10, 7, 5, 12, 8, 7, 7, 6, 5, 1, 1, 0, 2, 1]}, "mean_frequency_cm-1": 286, "mean_frequency_by_element_cm-1": {"Sr": 147, "Co": 222, "In": 167, "O": 378}, "debye_temperature_of_the_mean_frequency_K": 548, "widest_gap_cm-1": 61, "branch_groups": [{"branches": 52, "range_cm-1": [0, 592], "kinetic_energy_percent": {"O": 54, "Sr": 23, "In": 12, "Co": 11}}, {"branches": 2, "range_cm-1": [653, 707], "kinetic_energy_percent": {"O": 83, "Co": 16}}], "zero_point_energy_meV_per_atom": 53.1, "vibrational_free_energy_meV_per_atom": {"50 K": 53, "100 K": 51, "200 K": 39, "298 K": 19, "600 K": -81, "1000 K": -272}, "vibrational_entropy_J_per_K_mol_atoms": {"50 K": 1.8, "100 K": 6.3, "200 K": 15.8, "298 K": 23.5, "600 K": 39.3, "1000 K": 51.6}, "isochoric_heat_capacity_J_per_K_mol_atoms": {"50 K": 3.8, "100 K": 9.8, "200 K": 17.5, "298 K": 20.8, "600 K": 23.8, "1000 K": 24.5}, "isochoric_specific_heat_at_298_K_J_per_g_K": 0.437, "mean_on_site_force_constant_N_per_m": {"Sr": 131, "Co": 255, "In": 239, "O": 149}, "rms_displacement_along_one_axis_at_298_K_Å": {"Sr": 0.085, "Co": 0.093, "In": 0.074, "O": 0.088}, "rms_displacement_along_one_axis_at_0_K_Å": {"Sr": 0.04, "Co": 0.044, "In": 0.034, "O": 0.058}, "rms_displacement_by_axis_at_298_K_Å": {"Sr": {"a": 0.074, "b": 0.079, "c": 0.099}, "Co": {"a": 0.091, "b": 0.095, "c": 0.094}, "In": {"a": 0.066, "b": 0.075, "c": 0.082}, "O": {"a": 0.084, "b": 0.084, "c": 0.097}}}, "ground_state": {"method": "r²SCAN+U", "program": "dft", "energy_above_hull_meV_per_atom": 63, "magnetic_order": "antiferromagnetic"}, "notes_on_the_results": {"notes": ["The zone's boundary is listed only where a wave doubles the cell. The softest mode there has 38% of its kinetic energy on Sr, 29% on In, 17% on Co and 16% on O, and moves the atoms mostly along a.", "The forces are those of its calculated antiferromagnetic order at 0 K."]}, "run_times": {"this_property": ["r²SCAN+U single point, 244 runs (spin-polarised): from 31 s to 5.0 min (both of those: 36 atoms, 64 k-points) on 16 vCPUs, summing to 6.3 h.", "PBEsol+U single point, 2 runs (36 atoms, 24 k-points, spin-polarised): 54 to 73 s each on 4 vCPUs (Intel Xeon).", "PBEsol+U single point (36 atoms, 90 k-points, spin-polarised): 32 s on 16 vCPUs (AMD EPYC).", "PBEsol+U search for the lowest filling of the orbitals (36 atoms, 6 k-points, spin-polarised, light settings): 5.8 min on 4 vCPUs (Intel Xeon).", "PBEsol+U relaxation (36 atoms, 24 k-points, spin-polarised, 7 steps): 30 s on 16 vCPUs (AMD EPYC).", "PBEsol+U single point with band energies, 2 runs (36 atoms, 90 k-points, spin-polarised): 43 s (bands at 28 k-points) and 2.5 min (bands at 65 k-points) on 16 vCPUs.", "PBEsol+U DFPT permittivity and Born charges with their ground state (36 atoms, 32 k-points, further k-points of its own for the field's response, spin-polarised): 3.1 min on 16 vCPUs (Intel Xeon).", "phonopy, phonon spectrum and thermal properties from given force constants (18 atoms): 11 s on 4 vCPUs (Intel Xeon).", "phonopy, phonon density of states from given force constants (18 atoms): 4 s on 4 vCPUs (Intel Xeon).", "phonopy, phonon dispersion from given force constants (18 atoms): 1 s on 4 vCPUs (Intel Xeon).", "Together these used 104 vCPU-hours."]}}